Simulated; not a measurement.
{"formula": "Li2W2O7", "space_group": "P-1", "property": "band gap under pressure", "method": {"name": "r²SCAN, from cells of slightly less and more volume with the shape and atoms relaxed, at 0 K", "program": "dft", "known_error": "In our tests of r²SCAN on nine mostly stiff crystals without moments, the gap's dE/d ln V was on average 1.0 eV from the measured one and its dE/dP 7 meV per GPa, though a soft crystal's error per GPa can be many times that."}, "notes": ["The slopes leave out spin–orbit coupling, which can change them.", "The remaining notes are on the crystal's structure and ground state.", "In a wide-gap oxide of Ti, V, Nb, Ta, Mo or W, the gap in r²SCAN is typically 0 to 15% below the measured edge of absorption, by our tests."], "caution": "Some of these results are doubtful; see the notes after them.", "values": {"gap_slope_with_pressure_meV_per_GPa": -17.2, "gap_slope_with_log_volume_eV": 1.07, "least_direct_gap_slope_with_log_volume_eV": 0.95, "hydrostatic_bulk_modulus_GPa": 61.8}, "structure": {"cell": {"a": 5.06, "b": 7.05, "c": 8.33, "alpha": 69.66, "beta": 77.45, "gamma": 84.83}, "sites": [["Li", "2i", 0.1409, 0.5024, 0.2667], ["Li", "2i", 0.3094, 0.2393, 0.9046], ["W", "2i", 0.1873, 0.9508, 0.3354], ["W", "2i", 0.3017, 0.7465, 0.822], ["O", "2i", 0.0497, 0.1065, 0.1323], ["O", "2i", 0.0798, 0.7119, 0.3679], ["O", "2i", 0.1789, 0.5216, 0.8201], ["O", "2i", 0.1801, 0.9144, 0.5749], ["O", "2i", 0.353, 0.2523, 0.2999], ["O", "2i", 0.3554, 0.6868, 0.0362], ["O", "2i", 0.4608, 0.0622, 0.766]], "relaxed_in": "r²SCAN", "starting_structure": "a measured one from the Crystallography Open Database"}, "ground_state": {"method": "r²SCAN", "program": "dft", "energy_above_hull_meV_per_atom": 0, "band_gap_eV": 4.06, "band_gap_with_spin_orbit_eV": 4.03, "magnetic_order": "none"}, "notes_on_the_results": {"notes": ["With 2% less and more volume (steps of 0.02 in ln V), and the shape and atoms relaxed, the pressure changes by +1.28 and −1.19 GPa, which is a bulk modulus of 61.8 GPa. Each 1% of volume changes a by 0.26%, b by 0.24% and c by 0.47%, and the angles too.", "The r²SCAN gap changes by −22 meV when squeezed and by +21 meV when stretched, so dE/d ln V is 1.07 eV and dE/dP is −17.2 meV per GPa.", "The least direct gap changes by −19 meV when squeezed and by +19 meV when stretched, so its dE/d ln V is 0.95 eV and its dE/dP is −15.3 meV per GPa.", "A slope of under 1 eV in the volume is within the method's error, so even its sign is unsure."]}, "run_times": {"this_property": ["r²SCAN relaxation in a fixed cell, 11 runs (22 atoms, 160 k-points): from 20 s (2 steps) to 58 s (7 steps) on 16 vCPUs (AMD EPYC), summing to 7.2 min.", "r²SCAN single point with band energies, 3 runs (22 atoms, 45 k-points, bands at 85 k-points): 10 to 11 s each on 16 vCPUs (AMD EPYC), summing to 32 s.", "Together these used 2.1 vCPU-hours."]}}